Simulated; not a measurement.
{"title": "CCl₄ breaking its C–Cl bond, on bare tetragonal W₂N(001), of the β-Mo₂N type", "sort": "an etchant's dissociation", "process": "chemical etching, by neutral molecules or atoms in a vacuum, with no ions, light or solvent", "equation": "the surface + CCl₄(g) → C (on 5 W) + 4 Cl (each on 2 W)", "notation": "A star marks an atom that is bound to the rest of the solid, a dot a dangling bond, and (g) one molecule or atom in the gas.", "surface": "bare tetragonal W₂N(001), of the β-Mo₂N type.", "molecules": ["CCl₄, carbon tetrachloride"], "series": [{"series": "A molecule breaks one of its bonds on a bare surface (the surface: bare tetragonal W₂N(001), of the β-Mo₂N type)", "what_changes": "the etchant", "here": "CCl₄"}, {"series": "A molecule breaks one of its bonds on a bare surface (the etchant: CCl₄)", "what_changes": "the surface and its site", "here": "bare tetragonal W₂N(001), of the β-Mo₂N type"}], "method": {"slab": "The slab was cut from the bulk crystal, with 4 atomic layers. The lowest 2 are held at the bulk's places. The best arrangements from annealing with the learned potential PET-MAD-S were at most 0.01 eV lower in DFT. For this record DFT relaxed all but the 48 held atoms of the slab's 96 (W₆₄N₃₂), in a periodic cell of 12.10 by 12.10 Å at 90° (1.46 nm²) that is 25 Å high.", "dft": "Plane-wave PAW DFT, with a cutoff of 510 eV (around which the plane waves fade out), a 3×3 mesh of k-points centred on Γ, Gaussian smearing of 0.2 eV and a dipole correction. Each gas is one molecule in a box, at the same cutoff. Structures were converged on r²SCAN+rVV10's own forces, to 0.03 eV/Å unless a doubt says otherwise, by our optimiser, in which a learned potential only chooses the next point. Each energy is then a single point with a search for lower electronic states, magnetic ones included. The values in rev-vdW-DF2 and RPBE are such single points on r²SCAN+rVV10's structures, and not those methods' own minima or saddles. RPBE has no dispersion term, so can put a state that dispersion binds, as it does a large adsorbed molecule, far too high.", "search": "Paths were searched with the potential PET-MAD (PET-MAD-S 1.6, learned from r²SCAN without spin), with D3(BJ) added. From 6 choices of reacting atoms it relaxed 80 poses with the bonds half made, tried to climb from 5 of them to saddles, and drove the bonds from 10 other starts, and found 9 paths, repeats included. The choices were of these sorts: with only Cl drawn to W; with Cl drawn to W and C to N; with Cl drawn to W and C to W. One of the lowest paths was then tried in DFT. A lower path, or another reaction altogether, may exist. Any barrier between the gas and the path's start wasn't searched for in DFT. Beside those counts, a second search from 22 new starts, with another learned potential, offered DFT no further path. The lowest product was sought from poses of the whole gas, and then by 1050 relaxations in another learned potential, with the fragments set down at random sites or as in like cases' products. DFT relaxed 10 of the forms that those searches gave. The times that are listed leave out those searches' runs on the potentials.", "zero_point_terms": "They are harmonic, from the vibrations of 14 atoms at and around the reacting bonds, with all the others held.", "warnings": "The optimiser's points go through the program's interface for dynamics, which can warn of a trajectory's energy whenever the search jumps to an unrelated structure. A real change of electronic state at a given structure shows against its single point, and is then listed as a doubt."}, "known_errors": ["This sort of step hasn't been checked against measurements. Where 17 saddles from the same search were set against experiments, mostly for small molecules on silicon and metals, r²SCAN+rVV10's energy from the gas was off by 0.38 eV on average (70% of their mean size), and too low in 16. In a related check of 14 measured bonds of H, O, Cl and I atoms to metals, r²SCAN+rVV10 overbound by a mean 12% (28% in the four with a halogen), where RPBE erred by 5%.", "In a random 44 steps with a whole barrier, a harder search from another seed moved that by a mean 0.04 eV (3%), and lowered no highest saddle by over 0.05 eV, but in two it found only a barrier 0.3 or 0.5 eV (5 or 48%) higher. Of eight with a partial or stray path, it lowered one by 1.05 eV (75% of those barriers' mean). Of 11 with no barrier, it gave a saddle in one. ", "Energies are electronic ones, extrapolated to no smearing, with no zero-point, thermal or entropy terms and no spin–orbit coupling. They hold for this slab and coverage, and the slab's size wasn't varied for this case."], "doubts": ["This ordered crystal is a model of the cubic phase, whose N atoms are disordered.", "Some of these results are doubtful; see the notes after them."], "reacting_bonds": {"mechanism_searched": "One C–Cl bond parts. The halves were drawn towards open atoms of the surface, but are free to end anywhere, or to part further.", "site_and_mechanism": "with Cl drawn to W and C to N", "bonds_to_break": ["Cl98–C97"], "pairs_that_the_search_drew_together": ["W73–Cl98", "N82–C97"]}, "outcome": "No barrier was found along this path. DFT followed it downhill to the reacted state. It starts 0.42 eV below the reactants apart, with the gas's nearest atom 4.0 Å from one of the surface's. The lowest product found with the same fragments as the path's end is another form of C (on 5 W) + 4 Cl (each on 2 W). A separate search gave no usable product with just one of the gas's bonds parted.", "values": [{"quantity": "barrier from the path's start to its end", "definition": "No saddle was found, in r²SCAN+rVV10. The other methods didn't test that.", "eV": {"r²SCAN+rVV10": 0.0}}, {"quantity": "reaction energy", "definition": "The energy of the path's end less that of the reactants apart. It's negative where the step releases energy. The product is the minimum in which this path ends, and may not be the lowest.", "eV": {"r²SCAN+rVV10": -11.67, "rev-vdW-DF2": -10.31, "RPBE": -8.52}, "agreement": "The slab's 2 methods with dispersion agree on the sign, and span 1.36 eV, or 12% of r²SCAN+rVV10's value. RPBE, without dispersion, has the same sign as r²SCAN+rVV10.", "zero_point_term_to_add_eV": {"r²SCAN+rVV10": -0.01}}, {"quantity": "reaction energy to the lowest product found", "definition": "The energy of splitting into the same fragments, to the lowest product of a separate search over sites and conformers, which a learned potential proposed and DFT relaxed. No path to that product was calculated. This case's series take this value. In it C97 is bonded to W96, W93, W80, W79 and W72; Cl98 is bonded to W92 and W79; Cl99 is bonded to W89 and W80; Cl100 is bonded to W96 and W75; Cl101 is bonded to W93 and W76.", "eV": {"r²SCAN+rVV10": -12.08, "rev-vdW-DF2": -10.74, "RPBE": -8.99}, "agreement": "The slab's 2 methods with dispersion agree on the sign, and span 1.34 eV, or 11% of r²SCAN+rVV10's value. RPBE, without dispersion, has the same sign as r²SCAN+rVV10."}], "notes": ["In rev-vdW-DF2 the atoms' moments differ much from r²SCAN+rVV10's in the surface before the step and the path's end.", "In RPBE the atoms' moments differ much from r²SCAN+rVV10's in the surface before the step and the path's end."], "states": {"about": "All of these are r²SCAN+rVV10's, unless a key names another method. An atom's number is its place in the cell, and a bonded neighbour is any atom within about 1.3 times the sum of the covalent radii, which at a saddle can be a mere contact. Energies count from the surface before the step, with any arriving gas far away. Atoms' moments are Hirshfeld's. Where a molecule has no bound empty level, its LUMO is a state of its box. A d band's centre is taken from 10 eV below the Fermi level to 5 eV above. The dipole is the whole cell's, and is positive where its positive end is on top.", "in_order": [{"state": "the surface before the step", "is": "a minimum", "bonded_neighbours_Å": {"W73": "N82 2.17, N85 2.17, W65 2.69, W66 2.69", "N82": "W94 2.16, W91 2.16, W73 2.17, W78 2.17, W49 2.21"}, "bader_charges_e": {"W73": 0.65, "N82": -1.61}, "moments_muB": {"cell": 0.0, "W73": 0.0, "N82": 0.0}, "work_function_eV": 3.89, "d_band_centres_from_the_fermi_level_eV": {"W73": -0.58}, "cell's_moment_by_method_muB": {"r²SCAN+rVV10": 0.0, "rev-vdW-DF2": 0.0, "RPBE": 0.0}, "dipole_e_Å": 0.44}, {"state": "the arriving gas", "is": "a molecule of CCl₄", "lengths_Å": {"Cl98–C97": 1.77}, "bonded_neighbours_Å": {"C97": "Cl99 1.77, Cl100 1.77, Cl98 1.77, Cl101 1.77", "Cl98": "C97 1.77"}, "bader_charges_e": {"C97": 0.54, "Cl98": -0.13}, "homo_lumo_gap_eV": {"r²SCAN+rVV10": 5.31}}, {"state": "the path's start", "is": "no minimum, but the point from which DFT's free relaxation began, as the potential's search placed it", "energy_eV": -0.42, "lengths_Å": {"Cl98–C97": 1.77, "W73–Cl98": 4.52, "N82–C97": 4.34}}, {"state": "the path's end", "is": "a minimum", "energy_eV": -11.67, "lengths_Å": {"Cl98–C97": 5.29, "W73–Cl98": 2.53, "N82–C97": 3.1}, "bonded_neighbours_Å": {"W73": "N82 2.08, N85 2.28, Cl98 2.53, W65 2.60, W66 2.77", "N82": "W78 2.05, W73 2.08, W49 2.09, W94 2.37, W91 2.45", "C97": "W91 2.11, W96 2.13, W75 2.19, W78 2.20, W67 2.35", "Cl98": "W73 2.53, W94 2.59"}, "bader_charges_e": {"W73": 0.94, "N82": -1.54, "C97": -1.44, "Cl98": -0.62, "sum over the atoms from the gas": -3.94}, "moments_muB": {"cell": 0.2, "W73": 0.01, "N82": 0.0, "C97": 0.0, "Cl98": 0.0}, "work_function_eV": 4.38, "dipole_e_Å": 0.03, "other_bonds_since_the_reactants": "W67–C97, W74–Cl99, W75–C97, W77–Cl101, W78–C97, W80–Cl100, W91–C97, W91–Cl99 and 4 more formed, and C97–Cl99, C97–Cl100 and C97–Cl101 parted"}]}, "structures": {"about": "Positions in Å of the reacting groups and the atoms that hold them, with the vacuum along +z. The minima and saddles are r²SCAN+rVV10's. The slab is periodic in its plane, so two bonded atoms may be printed a cell apart.", "the path's start": "W49 3.02 3.03 10.14; W65 3.02 0.00 10.34; W66 6.05 3.03 10.34; W67 3.02 6.05 10.34; W73 4.53 1.52 11.98; W74 7.56 4.54 11.98; W75 4.53 7.57 11.98; W77 -1.52 1.52 11.98; W78 1.51 4.54 11.98; W80 1.51 -1.51 11.98; N82 3.02 3.03 12.36; N85 6.05 0.00 12.35; W91 4.53 4.54 12.09; W94 1.51 1.51 12.09; W96 1.51 7.57 12.08; C97 2.62 3.38 16.67; Cl98 3.84 2.12 16.41; Cl99 3.17 4.90 15.91; Cl100 2.38 -8.46 18.40; Cl101 1.09 2.88 15.91", "the path's end": "W49 3.01 3.03 9.93; W65 3.03 0.01 10.34; W66 6.09 3.02 10.35; W67 2.98 6.03 10.27; W73 4.42 1.50 11.95; W74 7.53 4.48 12.03; W75 4.47 7.62 11.99; W77 -1.48 1.56 12.02; W78 1.61 4.53 11.99; W80 1.50 -1.66 11.95; N82 3.01 3.03 12.02; N85 6.09 0.02 12.38; W91 4.68 4.82 12.16; W94 1.35 1.34 12.21; W96 1.44 7.37 12.14; C97 3.05 6.07 12.62; Cl98 3.12 0.99 14.06; Cl99 6.05 4.04 14.14; Cl100 1.07 -3.15 14.09; Cl101 -0.21 2.11 14.14"}, "notes_on_the_results": {"doubts": ["By the path's end, C97–Cl99, C97–Cl100 and C97–Cl101 parted too. The search didn't ask for that, and the energies include it."]}, "run_times": ["search for the step's paths with the learned potential PET-MAD and D3(BJ) (101 atoms): 1,080 s on 16 vCPUs (AMD EPYC).", "starts for a second search with the learned potential PET-MAD and D3(BJ) (101 atoms): 418 s on 8 vCPUs (AMD EPYC).", "searches for saddles and their ends with a learned potential, and not DFT (101 atoms): 22 s on one shared H100.", "r²SCAN+rVV10 relaxation, with the learned potential PET-MAD choosing the steps (96 atoms): 366 s on 16 vCPUs (Intel Xeon 6975P-C).", "r²SCAN+rVV10 single point, with a search for lower electronic states (96 atoms): 4,691 s on 16 vCPUs (AMD EPYC).", "r²SCAN+rVV10 relaxation of a molecule in the DFT code, with the learned potential PET-MAD choosing the steps (5 atoms): 13 s on 8 vCPUs (AMD EPYC).", "r²SCAN+rVV10 single point of a molecule in the DFT code, with a search for lower electronic states (5 atoms): 16 s on 8 vCPUs (AMD EPYC).", "r²SCAN+rVV10 search for saddles and their ends in the DFT code, with the learned potential PET-MAD choosing the steps (101 atoms): 11,927 s on 32 vCPUs (AMD EPYC).", "r²SCAN+rVV10 single point, with a search for lower electronic states, 12 runs (101 atoms): 1,302 to 6,919 s each on 32 vCPUs (AMD EPYC, AMD EPYC 9755, Intel Xeon, Intel Xeon 6975P-C).", "r²SCAN+rVV10 relaxation, with the learned potential PET-MAD choosing the steps, 10 runs (101 atoms): 5,212 to 21,043 s each on 32 vCPUs (AMD EPYC, AMD EPYC 9755, Intel Xeon, Intel Xeon 6975P-C).", "rev-vdW-DF2 single point, with a search for lower electronic states, 3 runs (96 to 101 atoms): 252 to 1,119 s each on 32 vCPUs (AMD EPYC, AMD EPYC 9755, Intel Xeon).", "RPBE single point, with a search for lower electronic states, 3 runs (96 to 101 atoms): 516 to 1,594 s each on 32 vCPUs (AMD EPYC 9755, Intel Xeon).", "rev-vdW-DF2 single point of a molecule in the DFT code, with a search for lower electronic states (5 atoms): 15 s on 8 vCPUs (AMD EPYC).", "RPBE single point of a molecule in the DFT code, with a search for lower electronic states (5 atoms): 16 s on 8 vCPUs (Intel Xeon).", "r²SCAN+rVV10 force constants by finite differences in the DFT code (101 atoms): 8,106 s on 32 vCPUs (Intel Xeon).", "r²SCAN+rVV10 force constants by finite differences in the DFT code (5 atoms): 65 s on 8 vCPUs (AMD EPYC).", "r²SCAN+rVV10 force constants by finite differences in the DFT code (96 atoms): 3,411 s on 16 vCPUs (Intel Xeon)."]}